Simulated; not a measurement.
{"formula": "CuMg2AlSe4", "space_group": "I-42m", "property": "point defect", "of": {"defect": "N on Se's site"}, "method": {"name": "DD-RSH-CAM supercell at one k-point, with the atoms held where r²SCAN left them after a search in PBEsol, and corrected for its size", "program": "VASP 6.6.1, with our DFT code for the band gap and the permittivities, and pydefect 0.10.1 for the correction", "known_error": "Four deep acceptors' levels were 0.4 to 1.2 eV deeper than measured."}, "notes": ["Charges from +1 to −1 were calculated, in a supercell of 48 atoms whose images lie 10.8 Å apart. There, at one mean-value k-point, away from Γ, VASP relaxed ten defect structures with PBEsol, and then, with r²SCAN, the best at each charge that the defect held. A relaxation stops, often at its first step in the second functional, once it is predicted to gain under 4 meV more in the first or 8 meV in the second, and that gain is counted. One that runs out of steps may have up to 50 meV left. The size correction (after Kumagai and Oba) uses a static permittivity of 7.5 to 7.7 by axis.", "Only the nearest neighbours are listed, so longer bonds may be left out.", "The remaining notes are on the crystal's structure and ground state.", "r²SCAN puts Cu's and Ag's filled d levels too high, so such a compound's gap is typically 0.6 to 1.1 eV too narrow, and can close."], "structure": {"cell": {"a": 5.767, "c": 11.493}, "sites": [["Cu", "2a", 0, 0, 0], ["Mg", "4d", 0, 0.5, 0.25], ["Al", "2b", 0, 0, 0.5], ["Se", "8i", 0.2457, 0.2457, 0.3844]], "relaxed_in": "r²SCAN", "starting_structure": "a calculated one from the Alexandria database"}, "values": {"host_band_gap_eV": 3.69, "stable_charges": [0, -1], "further_charges_may_be_stable": true, "transition_levels": [{"charges": "0/-1", "above_valence_band_eV": 1.92, "below_conduction_band_eV": 1.77}]}, "ground_state": {"method": "r²SCAN", "program": "our DFT code", "energy_above_hull_meV_per_atom": 18, "magnetic_order": "none"}, "notes_on_the_results": {"notes": ["VASP then ran DD-RSH-CAM on four of the defect's structures and on the perfect cell, with the atoms held. Those are the states that were stable in r²SCAN or might become so, and the hybrid hasn't tested any other charge. The valence-band top is the perfect cell's highest level, moved by r²SCAN's step from its k-point to the true top, and the gap of 3.7 eV is DD-RSH-CAM's by our DFT code. DD-RSH-CAM's share of exact exchange falls from 100% at short range to 18% at long range, which is the inverse of the crystal's electronic permittivity, and is half way between at 0.4 Å. In our tests DD-RSH-CAM gives Cu₂O its measured gap, but makes those of CuCl, CuBr and CuI 0.5 to 0.8 eV too wide.", "As the Fermi level rises through the gap, the defect's charge goes from 0 to −1. (0/−1) lies 1.92 eV above the valence-band top and 1.77 eV below the conduction-band bottom. No positive state was found to be stable in the gap (but no starting structure put a second hole into the first one's distortion).", "Counting from the valence-band top, the study from r²SCAN's energies, in HSE06's gap of 2.7 eV, has (0/−1) at 0.74 eV. That puts (0/−1) 1.97 eV below HSE06's conduction-band bottom. That study's energy at a charge of 0 isn't plain r²SCAN's, whose self-interaction tends to spread a carrier. The trapped hole's energy is taken from its orbital, as calculated in the same structure without that carrier.", "At a charge of −1, it has 1 Al at 1.83 Å, 1 Cu at 1.93 Å and 2 Mg at 2.04 Å, where Se had 1 Al at 2.40 Å, 1 Cu at 2.46 Å and 2 Mg at 2.56 Å, and lies 0.3 Å off the site, and one Cu atom has moved 1.0 Å towards the defect's site. At a charge of 0, with one unpaired electron and 91% of the atoms' spin on one Cu, it has 1 Al at 1.86 Å, 1 Cu at 1.92 Å and 2 Mg at 2.10 Å, where Se had 1 Al at 2.40 Å, 1 Cu at 2.46 Å and 2 Mg at 2.56 Å, and one Cu atom has moved 0.8 Å towards the defect's site.", "With self-interaction taken out, the study in r²SCAN traps a hole 0.74 eV from the valence-band top, at a charge of 0. Methods can differ by half an eV or more on such a carrier, even on one structure."]}, "run_times": {"this_property": ["Our DFT code, r²SCAN DFPT permittivity and Born charges with their ground state (8 atoms, 75 k-points, further k-points of its own for the field's response): 65 s on 4 vCPUs (AMD EPYC).", "Our DFT code, RPA@r²SCAN dielectric matrix at one q-point with its ground state (8 atoms, 4 k-points, 797 empty bands, 150 eV screening cutoff): 19 s on 16 vCPUs (AMD EPYC).", "Our DFT code, DD-RSH-CAM single point (8 atoms, 75 k-points): 44 s on 16 vCPUs (AMD EPYC).", "Our DFT code, DD-RSH-CAM's screened stand-in single point with band energies (8 atoms, 75 k-points, bands at 2 k-points): 61 s on 16 vCPUs (AMD EPYC).", "Our DFT code, r²SCAN single point (8 atoms, 75 k-points): 10 s on 4 vCPUs (AMD EPYC).", "Our DFT code, HSE06 single point with band energies (8 atoms, 75 k-points, bands at 2 k-points): 40 s on 16 vCPUs (AMD EPYC).", "Our DFT code, r²SCAN single point with band energies (8 atoms, 5×5×5 k-mesh, bands at 4 k-points): 11 s on 4 vCPUs (AMD EPYC).", "Our DFT code, r²SCAN DFPT Γ-point phonons, permittivity and Born charges with their ground state (8 atoms, 75 k-points, further k-points of its own for the field's response): 34 s on 16 vCPUs (AMD EPYC).", "pydefect, finite-size charge corrections, 15 runs: 2 to 3 s each on 4 vCPUs, summing to 37 s.", "Its runs, timed or not, include those on the perfect crystal, and the semilocal search for the defect's structures."]}}